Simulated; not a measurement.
{"formula": "TiSi2", "space_group": "Fddd", "property": "dilute substitutional solute", "of": {"solute": "In"}, "method": {"name": "r²SCAN supercell, relaxed in a fixed cell and corrected for its strain", "program": "dft", "known_error": "In pure non-magnetic metals, plain r²SCAN missed 22 measured heats of solution by 0.13 eV on average and up to 0.5, 32 changes of volume by 0.6 Å³ and up to 3.8, with transition metals' the worst, and 18 bindings with a vacancy by 0.07 eV and up to 0.2, and all three heats at saturation were 0.3 to 0.7 eV too high; no compound was checked."}, "notes": ["One atom of In took the place of one of Si or Ti in a supercell of 48 atoms that repeats every 9.5 Å, and the atoms were relaxed in the fixed cell. Each of two unlike sites was calculated.", "No site between the atoms was calculated. Each relaxation kept its starting symmetry, so a lower form with less would have been missed. Zero-point motion and the entropy of vibrations are left out.", "The remaining notes are on the crystal's structure and ground state.", "A real form can lie above another if it is made at high pressure or temperature. DFT can also misrank two forms, as r²SCAN puts rutile above anatase, and hcp Co above bcc."], "caution": "Some of these results are doubtful; see the notes after them.", "values": {"replaces": "Si", "heat_of_solution_from_its_element_eV": 1.76, "chemical_potential_of_the_replaced_atom_for_that_heat_from_its_element_eV": 0.0, "heat_of_solution_at_saturation_eV": 1.76, "change_of_volume_Å3_per_solute_atom": 11.0}, "structure": {"origin_choice": 2, "cell": {"a": 4.777, "b": 8.229, "c": 8.523}, "sites": [["Ti", "8a", 0.125, 0.125, 0.125], ["Si", "16f", 0.125, 0.4624, 0.125]], "relaxed_in": "r²SCAN", "starting_structure": "a measured one from the Crystallography Open Database"}, "ground_state": {"method": "r²SCAN", "program": "dft", "energy_above_hull_meV_per_atom": 23, "magnetic_order": "none"}, "notes_on_the_results": {"notes": ["Its heat of solution on Si is 1.76 eV, counted from tetragonal In (space group I4/mmm). That is for the growth of the host that favours the solute most, with a chemical potential, counted from the element at 0 K, of 0.00 eV for Si, in equilibrium with solid TiSi from the Materials Project. It would be 2.77 eV on Ti, in the growth that favours each. None of the compounds of In that were calculated would form first in that growth, so the heat at saturation is the same. The higher that is, the less dissolves.", "Relaxing moves the nearest atoms: 5 Si by 0.07 Å outwards on average; 5 Ti by 0.08 Å outwards on average. By the cell's stress and the host's bulk modulus, each atom of In would swell the crystal by 11.0 Å³, or 79% of a mean atom's volume. For the fixed cell's strain, 0.06 eV has been taken off its energy there. For so large a misfit, larger cells changed the heats by up to 0.2 eV in our tests. No moment was put on the solute.", "The remaining notes are on the crystal's structure and ground state.", "The crystal lies 23 meV per atom above another structure of this formula, one from the Materials Project in space group Cmcm."]}, "run_times": {"this_property": ["Choice of a supercell: 3 s on 16 vCPUs (Intel Xeon).", "r²SCAN single point, 3 runs (6 atoms, 12×12×12 k-mesh): 8 to 13 s each on 4 vCPUs, summing to 33 s.", "r²SCAN single point, 4 runs (48 atoms): from 34 s (3×3×3 k-mesh, spin-polarised) to 97 s (6×6×6 k-mesh) on 16 vCPUs (AMD EPYC), summing to 4.0 min.", "r²SCAN relaxation in a fixed cell, 4 runs (48 atoms, 3×3×3 k-mesh): from 17 s to 27 s (both of those: 4 steps) on 16 vCPUs, summing to 98 s.", "Together these used 93 vCPU-minutes.", "Its runs, timed or not, include those on the perfect crystal, but not any shared ones behind its elements' energies and its competing phases."]}}